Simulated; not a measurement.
{"formula": "BaFe3As3", "space_group": "P2_1/m", "property": "electric field gradients and quadrupole couplings", "method": {"name": "r²SCAN", "program": "dft", "known_error": "In our tests on 74 crystals, none a known magnet or with a U, 83 quadrupole couplings lay typically 10% from the measured ones, but small ones can be far off, and in four salts with nearly degenerate d orbitals Fe's Mössbauer splittings were mostly 1.6 to 3 times too large."}, "notes": ["The gradients are for atoms at rest. Vzz is the tensor's principal value of largest size. A coupling is the size of eQVzz/h, for the isotope's tabulated quadrupole moment Q (Stone, IAEA, INDC(NDS)-0833, 2021). A site's number counts its element's sites in the structure's order.", "At Ba, Fe1, Fe2 and Fe3, a coarser mesh of k-points may change the gradient by up to a quarter, or by 0.04 × 10²¹ V/m² where it is small.", "The gradients are those of the magnetic state, whose order, uneven filling of the orbitals or slight distortion can give a site a gradient or an asymmetry that the structure's symmetry forbids. Where it makes a site's atoms differ, the largest is given. An NQR line leaves out the hyperfine field of that order, which would split it.", "The remaining notes are on the crystal's structure and ground state.", "r²SCAN puts the magnetic metals Cr, Fe and Co too low in energy beside many of their compounds, so one that has been made can seem unstable, most of all where that element is among its competing phases.", "r²SCAN can give a metal moments that are too large, or that the real one lacks, and can choose the wrong order."], "caution": "The crystal's structure or ground state is in some doubt; see the notes after the results.", "structure": {"cell": {"a": 8.745, "b": 4.277, "c": 8.906, "beta": 118.91}, "sites": [["Ba", "2e", 0.1732, 0.25, 0.3276], ["Fe", "2e", 0.3872, 0.25, 0.0283], ["Fe", "2e", 0.4641, 0.25, 0.7927], ["Fe", "2e", 0.7089, 0.25, 0.1658], ["As", "2e", 0.155, 0.25, 0.7198], ["As", "2e", 0.5698, 0.25, 0.3493], ["As", "2e", 0.7756, 0.25, 0.9407]], "relaxed_in": "r²SCAN", "starting_structure": "a calculated one from the Alexandria database"}, "values": {"sites": {"Ba": {"Vzz_1e21_V_per_m2": 5.5, "asymmetry": 0.59, "isotope": "137Ba", "quadrupole_coupling_size_MHz": 31.4, "highest_NQR_line_MHz": 16.6}, "Fe1": {"Vzz_1e21_V_per_m2": 2.34, "asymmetry": 0.2}, "Fe2": {"Vzz_1e21_V_per_m2": 4.67, "asymmetry": 0.54}, "Fe3": {"Vzz_1e21_V_per_m2": 5.4, "asymmetry": 0.02}, "As1": {"Vzz_1e21_V_per_m2": 5.37, "asymmetry": 0.18, "Vzz_axis": "along c", "isotope": "75As", "quadrupole_coupling_size_MHz": 40.4, "highest_NQR_line_MHz": 20.3}, "As2": {"Vzz_1e21_V_per_m2": 2.56, "asymmetry": 0.51, "Vzz_axis": "at 73° to its shortest bond (to Fe)", "isotope": "75As", "quadrupole_coupling_size_MHz": 19.2, "highest_NQR_line_MHz": 10.0}, "As3": {"Vzz_1e21_V_per_m2": 8.08, "asymmetry": 0.77, "Vzz_axis": "along b", "isotope": "75As", "quadrupole_coupling_size_MHz": 60.8, "highest_NQR_line_MHz": 33.3}}}, "ground_state": {"method": "r²SCAN", "program": "dft", "energy_above_hull_meV_per_atom": 44, "magnetic_order": "ferromagnetic", "kind_of_order_is_decided_in_this_method": false}, "notes_on_the_results": {"notes": ["By Löwdin's projections, As1's p orbital along the axis of Vzz holds 1.23 electrons, and the two across it 1.30 each on average; As2's p orbital along the axis of Vzz holds 1.26 electrons, and the two across it 1.31 each on average; As3's p orbital along the axis of Vzz holds 1.26 electrons, and the two across it 1.29 each on average. These counts move charge from anions to cations, so they compare only between sites with like neighbours, and to about 0.03 electron. In our tests an imbalance of under 0.2 electron followed the gradient poorly.", "The remaining notes are on the crystal's structure and ground state.", "The crystal's relaxation began in space group P6_3/m with 14 atoms in the primitive cell, and didn't keep that symmetry.", "The magnetic order is undecided, since an order that lay near or below parallel spins in rougher runs has no final run on this structure."]}, "run_times": {"this_property": ["r²SCAN single point with electric field gradients, 2 runs (14 atoms, spin-polarised): 70 s (288 k-points) and 2.9 min (672 k-points) on 16 vCPUs (AMD EPYC).", "r²SCAN single point (14 atoms, 432 k-points, spin-polarised): 2.6 min on 16 vCPUs (AMD EPYC).", "Together these used 1.8 vCPU-hours."]}}